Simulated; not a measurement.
{"formula": "Rh3P2", "space_group": "P-4m2", "property": "surface energy and work function", "of": {"face": "(1 1 1)", "termination": "P, with Rh at 0.25 Å beneath it as cut"}, "method": {"name": "r²SCAN on a slab", "program": "dft", "known_error": "In our r²SCAN tests, work functions were 0.2 eV too low on average and up to 0.7 (37 faces of 16 crystals), and five elements' mean surface energies within 21% of measurement; compounds' are untested."}, "notes": ["The surface stress is rough: in our test on one face of a metal, it went from 0.8 to 1.9 N/m with the mesh and the thickness.", "The cut breaks 19.1 Rh–P (2.31 to 2.47 Å) and 12.7 Rh–Rh (2.83 to 2.88 Å) bonds per nm², for the two new faces together.", "The slab is bare and stoichiometric. A learned potential (PET-OMat) chose its cut and starting positions, from which r²SCAN relaxed it, with its middle held. A reconstruction may have been missed, and no other thickness was tried."], "values": {"surface_energy_J_per_m2": 1.44, "work_function_eV": 4.87, "tensile_surface_stress_averaged_over_directions_N_per_m": 1.6, "outer_atoms_move_out_from_slab_middle_A": {"P": -0.13}}, "structure": {"cell": {"a": 3.344, "c": 6.207}, "sites": [["Rh", "1a", 0, 0, 0], ["Rh", "2g", 0, 0.5, 0.3683], ["P", "2g", 0, 0.5, 0.7442]], "relaxed_in": "r²SCAN", "starting_structure": "a calculated one from the Materials Project", "slab": {"atoms": 30, "thickness_A": 13.3, "surface_cell": {"a": 4.73, "b": 7.05, "gamma": 70.4}}}, "ground_state": {"method": "r²SCAN", "program": "dft", "energy_above_hull_meV_per_atom": 67, "magnetic_order": "none"}, "run_times": {"this_property": ["The learned potential PET-OMat, first guess at the structure, which DFT may not use (5 atoms): 11 s on 4 vCPUs (AMD EPYC).", "The learned potential PET-OMat, screening and relaxations of candidate slabs, 3 runs (at most 112 atoms): from 28 s (1 face) to 2.7 min (12 faces) on 16 vCPUs, summing to 4.1 min.", "r²SCAN relaxation in a fixed cell, 4 runs (cell with vacuum): from 10 s (15 atoms, 121 k-points, 4 steps) to 2.0 min (50 atoms, 36 k-points, 5 steps) on 16 vCPUs (AMD EPYC), summing to 4.7 min.", "r²SCAN single point, 4 runs: from 22 s (10 atoms, 1,620 k-points) to 2.5 min (50 atoms, 81 k-points, cell with vacuum) on 16 vCPUs (AMD EPYC), summing to 5.1 min.", "r²SCAN single point, 4 runs: from 20 s (5 atoms, 3,179 k-points) to 2.3 min (5 atoms, 4,320 k-points) on 4 vCPUs (AMD EPYC), summing to 3.8 min.", "Together these used 4.0 vCPU-hours.", "These runs were for 4 cuts of its faces together."]}}